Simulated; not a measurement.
{"material": "amorphous SiO₂/largely crystalline HfO₂ with an oxide layer of 75% Ba and 25% Gd", "family": "dipole layers between amorphous silica and largely crystalline hafnia", "design": {"dopant": "Gd", "codopant": "Ba", "share": 75}, "added_cations_1e14_per_cm2": {"Ba": 5.44, "Gd": 1.81}, "method": "Learned potentials made this structure. NEP89 quenched the two films, and PET-MAD relaxed them, and then, with every mass set to 25 u, melted the middle of the stack at 5000 K, held it at 3200 K for 4.5 ps, cooled it to 1400 K in 9 ps and then to 100 K, and relaxed it. r²SCAN in VASP at 420 eV (PAW, Γ point, dipole correction) then relaxed it for up to 12 steps, towards 0.12 eV/Å. Atoms tagged 0 stayed where the potentials put them, and those tagged 2 moved as one body. A threshold shift is the vacuum step of a blank, which is the same stack with a layer of HfO₂, less this stack's. The learned potential is poor for open 4f shells, so it melted Y in place of Gd, and only the DFT relaxation tells the two apart. There Gd is trivalent, with its 4f electrons held in the core, so their levels are left out of the gap. Our DFT code has no PAW file of Eu, Gd or Yb with 4f in the core, so VASP calculated these cells. The undoped ones are our DFT code's.", "check_against_measurements": "This method missed its check: for six elements, differences between mean shifts were 0.32 V off, where 0.25 was allowed and predicting no change gives 0.44. That supports a large change's direction, and not its size. The other quantities are unchecked. No measured shift was compared for Ba. Measured with Gd alone, in other stacks: about −0.35 V from a cap of unknown dose, though +0.11 V without the gate's silicon overlayer (Caraveo-Frescas et al., Applied Physics Letters, 2012).", "limits": "There is no silicon channel, gate metal or fixed charge, and the layer was put at the interface by hand. The potentials have no explicit long-range electrostatics. PET-MAD's energies favour large dipoles more than r²SCAN's do, so it probably exaggerates differences between layers. The slab's free faces can set its gap. The melt's height is fixed by an assumed volume for each oxide, which the added thickness mostly repeats.", "note": "This is one small glass. Its step scatters from glass to glass by 0.6 to 1.2 V, depending on the layer, so only the mean of many is a prediction. A state's shares are of its weight inside VASP's PAW spheres, and another division would give other shares.", "zero_of_the_shifts": "The blank only adds HfO₂ to HfO₂, which should shift nothing, yet its vacuum step lies 0.26 ± 0.05 V from that of the stack with no layer, for an unknown cause. So the zero of these shifts is unsure by about that much, and those from the blank were mostly more negative than the measured ones.", "threshold_shift_of_all_cells_V": {"mean": -1.005, "standard_error": 0.079, "cells": 126, "mean_from_the_stack_with_no_layer": -0.74}, "r2SCAN": {"vacuum_step_hafnia_less_silica_eV": 0.348, "slab_gap_eV": 3.533, "highest_filled_state_shares": {"O": 0.85, "Si": 0.0, "Hf": 0.02, "Gd": 0.07, "Ba": 0.06}, "lowest_empty_state_shares": {"O": 0.59, "Si": 0.32, "Hf": 0.01, "Gd": 0.03, "Ba": 0.05}, "threshold_shift_V": -1.737, "largest_force_left_eV_per_angstrom": 0.059, "dopants": {"Ba": {"effective_coordination_number": 5.06, "oxygen_bond_angstrom": 2.685, "share_of_its_oxygens_on_Si": 0.33, "share_of_its_oxygens_on_Hf": 0.62}, "Gd": {"effective_coordination_number": 4.71, "oxygen_bond_angstrom": 2.247, "share_of_its_oxygens_on_Si": 0.2, "share_of_its_oxygens_on_Hf": 0.6}}, "Si_O_Si_bridges": 45, "oxygens_on_one_Si": 6, "O_O_bonds": 0}, "structure_from_the_learned_potentials": {"cell_angstrom": [10.5, 10.5, 30.0], "elements": "O O O Si O O Si Si O O O O O O Si O O Si Si O O O Si O O Si Si Si Si O O O Si Si O O O O O O O O O Si O Si O O O O O O Si Si Si O Si O Si O Si O O Si O Si Si O O O O O O O Hf O O O Hf O O O Hf O O O O Hf Hf Hf O Hf Hf Hf O Hf Hf O Hf O Hf Hf O O O Hf Hf O O O O O Hf O O O Hf O O O Hf Hf O Hf O Hf Hf O O O O O O O O O Hf O O O O O O O O O Gd Ba O Ba Ba O Ba O O O O Ba Ba O Gd", "tags": "00101011101100111000011000001111010101111000110011001100011111110000110021212221121112122211212111211121221221111212221222212111111222112222121211111111111111111", "positions_angstrom": [[1.993, 1.491, 9.042], [4.124, 2.274, 7.645], [2.179, 9.068, 12.32], [9.264, 4.665, 6.12], [10.151, 9.227, 12.724], [5.684, 2.677, 5.613], [5.052, 9.066, 9.388], [3.734, 4.634, 10.812], [7.935, 1.042, 10.298], [8.797, 4.752, 7.675], [6.122, 9.723, 14.988], [0.796, 5.739, 9.83], [2.145, 7.383, 8.105], [10.11, 0.345, 8.797], [5.84, 6.178, 9.604], [1.185, 9.444, 17.692], [3.496, 3.27, 10.002], [0.971, 0.713, 8.034], [4.201, 2.12, 6.039], [4.209, 0.537, 5.677], [8.827, 8.846, 6.13], [4.939, 4.253, 11.833], [8.687, 10.431, 9.341], [0.707, 1.694, 6.751], [6.186, 9.282, 6.11], [2.077, 8.446, 6.872], [9.853, 7.606, 6.44], [4.667, 9.713, 6.498], [6.226, 5.158, 12.26], [4.628, 9.572, 12.855], [5.81, 7.661, 8.926], [6.609, 4.918, 8.925], [0.854, 7.152, 9.069], [8.874, 3.523, 11.701], [7.365, 2.613, 7.744], [6.48, 6.301, 11.118], [4.688, 10.034, 8.086], [3.851, 8.605, 10.401], [0.68, 6.835, 12.311], [0.736, 8.312, 10.232], [9.227, 2.215, 12.507], [10.065, 7.369, 8.066], [2.804, 2.816, 5.466], [7.881, 3.848, 8.662], [5.899, 9.957, 10.424], [7.3, 10.274, 11.129], [1.689, 9.894, 7.477], [1.978, 3.761, 7.743], [10.16, 4.54, 11.92], [3.841, 7.031, 12.588], [3.549, 8.567, 6.197], [7.71, 10.076, 8.133], [3.689, 8.557, 12.034], [0.859, 5.478, 11.432], [2.926, 2.761, 8.612], [8.186, 3.61, 5.447], [1.425, 3.113, 6.358], [8.445, 9.249, 10.486], [5.75, 10.491, 13.642], [7.158, 10.385, 12.715], [4.233, 6.239, 14.017], [7.576, 4.282, 12.422], [4.046, 7.181, 15.283], [0.745, 8.45, 11.875], [9.304, 6.249, 5.704], [7.235, 2.443, 6.122], [7.643, 9.903, 6.523], [7.726, 0.898, 5.831], [8.591, 3.547, 10.077], [4.256, 5.77, 9.802], [0.268, 4.088, 5.787], [0.856, 7.983, 5.888], [8.287, 4.879, 24.5], [9.503, 8.336, 20.815], [1.743, 3.126, 24.124], [8.241, 5.349, 15.549], [8.285, 1.379, 24.496], [0.271, 10.127, 22.739], [9.658, 8.376, 23.025], [4.131, 1.39, 20.866], [6.576, 2.795, 19.409], [0.269, 3.128, 22.737], [5.467, 8.377, 19.382], [6.971, 8.318, 20.772], [1.622, 4.919, 20.654], [2.994, 10.134, 22.541], [4.088, 8.396, 20.949], [1.744, 10.127, 24.126], [1.744, 6.625, 24.12], [6.994, 6.626, 24.128], [1.512, 3.613, 18.481], [2.674, 3.13, 20.261], [4.41, 8.379, 23.023], [2.757, 10.238, 20.44], [3.038, 8.379, 24.492], [8.22, 9.987, 20.402], [8.061, 6.614, 20.47], [9.506, 4.924, 20.899], [6.99, 3.126, 24.125], [8.626, 0.839, 15.727], [8.273, 3.196, 20.383], [0.18, 4.934, 19.182], [0.595, 1.378, 24.552], [5.817, 4.843, 17.319], [3.038, 4.876, 24.491], [9.657, 1.377, 23.025], [7.407, 9.925, 16.572], [5.846, 8.38, 24.553], [5.52, 3.126, 22.735], [3.972, 10.081, 18.836], [9.063, 1.339, 20.822], [6.095, 8.584, 17.492], [5.244, 1.338, 18.903], [2.996, 6.628, 22.536], [6.532, 6.571, 19.134], [5.522, 6.628, 22.738], [4.405, 1.376, 23.025], [0.597, 4.88, 24.55], [4.089, 3.135, 18.797], [8.245, 10.127, 22.541], [6.993, 10.127, 24.125], [9.656, 4.877, 23.025], [8.288, 8.377, 24.498], [5.563, 4.693, 19.32], [0.597, 8.374, 24.551], [2.722, 6.702, 20.374], [0.152, 8.327, 18.861], [5.968, 0.998, 17.119], [1.13, 1.285, 14.746], [1.65, 1.343, 20.084], [9.279, 3.506, 18.703], [8.244, 6.627, 22.542], [0.272, 6.626, 22.731], [5.846, 4.877, 24.549], [7.03, 4.833, 20.743], [4.043, 6.785, 18.897], [4.409, 4.877, 23.021], [5.844, 1.376, 24.551], [2.991, 3.122, 22.538], [3.036, 1.378, 24.5], [4.142, 4.883, 20.831], [8.242, 3.13, 22.541], [1.6, 8.521, 20.329], [5.524, 10.128, 22.732], [5.876, 5.878, 13.667], [9.217, 6.587, 18.708], [7.446, 6.57, 17.052], [3.185, 5.18, 16.899], [1.313, 6.577, 18.649], [6.959, 3.16, 15.616], [8.662, 7.001, 13.816], [5.21, 1.47, 13.836], [3.604, 9.404, 16.308], [3.503, 4.832, 14.289], [8.969, 9.721, 18.53], [6.43, 10.435, 19.695], [2.334, 4.813, 11.637], [0.227, 1.372, 17.572], [2.884, 2.445, 13.402], [8.361, 8.295, 15.949], [9.833, 0.647, 13.91]]}, "structure_after_r2SCAN": {"cell_angstrom": [10.5, 10.5, 30.0], "elements": "O O O Si O O Si Si O O O O O O Si O O Si Si O O O Si O O Si Si Si Si O O O Si Si O O O O O O O O O Si O Si O O O O O O Si Si Si O Si O Si O Si O O Si O Si Si O O O O O O O Hf O O O Hf O O O Hf O O O O Hf Hf Hf O Hf Hf Hf O Hf Hf O Hf O Hf Hf O O O Hf Hf O O O O O Hf O O O Hf O O O Hf Hf O Hf O Hf Hf O O O O O O O O O Hf O O O O O O O O O Gd Ba O Ba Ba O Ba O O O O Ba Ba O Gd", "tags": "00101011101100111000011000001111010101111000110011001100011111110000110021212221121112122211212111211121221221111212221222212111111222112222121211111111111111111", "positions_angstrom": [[1.993, 1.491, 9.042], [4.124, 2.274, 7.645], [2.219, 9.034, 12.336], [9.264, 4.665, 6.12], [10.183, 9.173, 12.726], [5.684, 2.677, 5.613], [5.07, 9.08, 9.404], [3.795, 4.616, 10.816], [7.899, 1.108, 10.238], [8.797, 4.752, 7.675], [6.215, 9.773, 14.991], [0.828, 5.734, 9.822], [2.145, 7.383, 8.105], [10.11, 0.345, 8.797], [5.878, 6.182, 9.615], [1.246, 9.45, 17.618], [3.527, 3.274, 9.982], [0.971, 0.713, 8.034], [4.201, 2.12, 6.039], [4.209, 0.537, 5.677], [8.827, 8.846, 6.13], [5.018, 4.217, 11.805], [8.677, 10.469, 9.341], [0.707, 1.694, 6.751], [6.186, 9.282, 6.11], [2.077, 8.446, 6.872], [9.853, 7.606, 6.44], [4.667, 9.713, 6.498], [6.308, 5.113, 12.254], [4.664, 9.62, 12.871], [5.842, 7.677, 8.952], [6.613, 4.921, 8.891], [0.854, 7.152, 9.069], [8.945, 3.485, 11.677], [7.365, 2.613, 7.744], [6.561, 6.26, 11.109], [4.688, 10.034, 8.086], [3.881, 8.621, 10.422], [0.742, 6.8, 12.307], [0.755, 8.304, 10.235], [9.306, 2.145, 12.422], [10.065, 7.369, 8.066], [2.804, 2.816, 5.466], [7.881, 3.848, 8.662], [5.905, 10.003, 10.415], [7.289, 10.364, 11.131], [1.689, 9.894, 7.477], [1.978, 3.761, 7.743], [10.238, 4.487, 11.894], [3.956, 7.053, 12.598], [3.549, 8.567, 6.197], [7.71, 10.076, 8.133], [3.747, 8.576, 12.063], [0.918, 5.451, 11.423], [2.926, 2.761, 8.612], [8.186, 3.61, 5.447], [1.425, 3.113, 6.358], [8.449, 9.331, 10.519], [5.781, 10.546, 13.676], [7.156, 10.509, 12.704], [4.344, 6.255, 14.026], [7.654, 4.235, 12.41], [4.212, 7.207, 15.285], [0.791, 8.415, 11.884], [9.304, 6.249, 5.704], [7.235, 2.443, 6.122], [7.643, 9.903, 6.523], [7.726, 0.898, 5.831], [8.627, 3.565, 10.056], [4.298, 5.775, 9.822], [0.268, 4.088, 5.787], [0.856, 7.983, 5.888], [8.399, 4.922, 24.435], [9.615, 8.388, 20.749], [1.855, 3.169, 24.059], [8.387, 5.339, 15.527], [8.397, 1.422, 24.431], [0.384, 10.17, 22.674], [9.77, 8.419, 22.961], [4.241, 1.429, 20.816], [6.704, 2.801, 19.381], [0.382, 3.171, 22.672], [5.572, 8.414, 19.36], [7.094, 8.356, 20.718], [1.748, 4.954, 20.601], [3.106, 10.177, 22.476], [4.193, 8.445, 20.9], [1.856, 10.17, 24.062], [1.856, 6.668, 24.055], [7.106, 6.669, 24.063], [1.632, 3.653, 18.441], [2.788, 3.166, 20.222], [4.522, 8.422, 22.958], [2.871, 10.276, 20.41], [3.15, 8.422, 24.428], [8.322, 10.022, 20.36], [8.162, 6.645, 20.428], [9.626, 4.96, 20.847], [7.102, 3.169, 24.06], [8.684, 0.902, 15.754], [8.399, 3.225, 20.341], [0.3, 4.965, 19.148], [0.707, 1.421, 24.488], [5.927, 4.859, 17.308], [3.15, 4.919, 24.426], [9.77, 1.42, 22.96], [7.515, 9.952, 16.599], [5.959, 8.424, 24.488], [5.632, 3.169, 22.67], [4.081, 10.123, 18.807], [9.177, 1.37, 20.756], [6.208, 8.619, 17.478], [5.352, 1.36, 18.896], [3.108, 6.671, 22.472], [6.596, 6.591, 19.139], [5.634, 6.672, 22.673], [4.517, 1.419, 22.96], [0.709, 4.923, 24.485], [4.212, 3.159, 18.771], [8.358, 10.17, 22.477], [7.105, 10.17, 24.06], [9.768, 4.92, 22.96], [8.4, 8.42, 24.433], [5.697, 4.68, 19.304], [0.709, 8.417, 24.486], [2.825, 6.761, 20.324], [0.248, 8.35, 18.818], [6.057, 1.015, 17.106], [1.176, 1.31, 14.759], [1.78, 1.384, 20.029], [9.388, 3.558, 18.66], [8.356, 6.67, 22.477], [0.384, 6.669, 22.666], [5.958, 4.92, 24.485], [7.165, 4.851, 20.69], [4.108, 6.9, 18.832], [4.521, 4.92, 22.956], [5.956, 1.419, 24.486], [3.103, 3.166, 22.473], [3.148, 1.422, 24.436], [4.265, 4.942, 20.76], [8.354, 3.174, 22.476], [1.716, 8.579, 20.253], [5.636, 10.171, 22.667], [5.965, 5.842, 13.654], [9.31, 6.625, 18.667], [7.548, 6.597, 17.039], [3.291, 5.238, 16.918], [1.4, 6.614, 18.623], [7.044, 3.158, 15.643], [8.731, 6.982, 13.805], [5.222, 1.52, 13.873], [3.714, 9.441, 16.328], [3.573, 4.869, 14.284], [9.021, 9.731, 18.461], [6.535, 10.468, 19.673], [2.401, 4.813, 11.631], [0.306, 1.42, 17.574], [2.925, 2.499, 13.471], [8.444, 8.357, 15.864], [9.88, 0.61, 13.939]]}, "run_times": ["melt and quench of 2 cells with the learned potential PET-MAD, 64 runs (161 atoms): 1,948 to 7,378 s each on 4 vCPUs (AMD EPYC, Intel Xeon).", "r²SCAN relaxation in VASP, 126 runs (161 atoms): 1,208 to 7,001 s each on 16 vCPUs (AMD EPYC, Intel Xeon).", "HSE06 single point in VASP, 4 runs (161 atoms): 1,937 to 2,268 s each on 16 vCPUs (AMD EPYC)."]}